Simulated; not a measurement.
{"formula": "In3WO7", "space_group": "P1", "property": "orbital make-up of the electronic states", "method": {"name": "r²SCAN+U (U = 3 eV on W), with Löwdin's projections of the states", "program": "our DFT code", "known_error": "In our tests on eleven compounds of Cr to Ni, VASP's U, which acts on other orbitals than our DFT code's, gave the d states 1 to 9 points more of the valence edge, in one made the lowest empty state another band's, and moved the d states' centre up by up to 0.4 eV and the anion's p down by up to 0.6 in the five where those were compared, while another choice of orbitals often changes a share by 10 to 60% of itself."}, "notes": ["Our DFT code projects the states on free atoms' orbitals, made orthogonal by Löwdin's method, and our own script averages over energy, so counts and shares are approximate.", "A shell's centre is the mean energy of the middle 80% of its filled states, over all its element's atoms, and its marks are the means around their 10% and 90% points. Its count includes its share of the bonds, so a formally empty shell has one too.", "What a shell has below the lowest energy that is counted, as in the 2s bands of N, O and F, is left out, so its count can be short.", "Energies are from the valence-band top, and states are counted down to −12 eV, or −17 for In 5s. A shell may have gaps between its marks, so its centre is a mean and needn't be a level. Weight in a distant band can pull a mark far out, and the centre too.", "The U lowers the filled states of the shell that it acts on and raises the empty ones, so these figures depend on its size.", "The shares of the highest filled and the lowest empty state are means over any states that are degenerate with them. Those within 0.3 eV can differ, since a flatter band nearby can outweigh that state.", "The rest of the states lies in shells that aren't named, such as most elements' outer s, or in no orbital, as between the atoms. Most metals' empty p shells aren't projected on, so their neighbours' counts and shares take in part of that weight.", "These states are calculated without spin–orbit coupling, which would split In 5p and W 5d.", "The remaining notes are on the crystal's structure and ground state.", "The gap in r²SCAN+U may be too narrow, but a U on Mo or W can also open a gap in a crystal that is really a metal.", "The magnetic orders were compared without spin–orbit coupling, which is strong on W, and can change which is lowest.", "r²SCAN+U can choose the wrong magnetic order, or give one to a crystal that really has none.", "A U can give moments to a compound with one d electron that really has none, as it does the metal SrVO₃, and VO₂, whose ions really pair.", "With a U, an order of the d orbitals can distort a crystal far more than it really does."], "caution": "The crystal's structure or ground state is in some doubt; see the notes after the results.", "values": {"filled_shells": {"In 5s": {"electrons_per_atom": 0.6, "centre_eV": -5.97, "lower_mark_eV": -7.3, "upper_mark_eV": -3.4}, "In 5p": {"electrons_per_atom": 0.7, "centre_eV": -4.41, "lower_mark_eV": -6.3, "upper_mark_eV": -2.5}, "W 5d": {"electrons_per_atom": 3.1, "centre_eV": -4.79, "lower_mark_eV": -7.3, "upper_mark_eV": -0.3}, "O 2p": {"electrons_per_atom": 4.9, "centre_eV": -3.68, "lower_mark_eV": -6.4, "upper_mark_eV": -1.8}}, "shares_within_0.3_eV_of_the_valence_band_top_percent": {"W 5d": 50, "O 2p": 39, "In 5s": 4, "In 5p": 4, "the rest": 4}, "shares_within_0.3_eV_of_the_conduction_band_bottom_percent": {"In 5s": 41, "O 2p": 15, "W 5d": 14, "In 5p": 5, "the rest": 25}, "shares_of_the_highest_filled_state_percent": {"W 5d": 48, "O 2p": 42, "In 5s": 4, "In 5p": 2, "the rest": 4}, "shares_of_the_lowest_empty_state_percent": {"In 5s": 43, "W 5d": 16, "O 2p": 12, "In 5p": 2, "the rest": 26}}, "structure": {"cell": {"a": 6.184, "b": 6.353, "c": 7.195, "alpha": 89.95, "beta": 89.95, "gamma": 71.29}, "sites": [["In", "1a", 0, 0, 0], ["In", "1a", 0.0063, 0.9527, 0.5007], ["In", "1a", 0.4748, 0.4747, 0.4954], ["In", "1a", 0.4873, 0.9997, 0.7533], ["In", "1a", 0.5186, 0.9523, 0.2532], ["In", "1a", 0.533, 0.4777, 0.9956], ["W", "1a", 0.0085, 0.4732, 0.2528], ["W", "1a", 0.9991, 0.4798, 0.7546], ["O", "1a", 0.0575, 0.5689, 0.504], ["O", "1a", 0.0982, 0.1348, 0.7257], ["O", "1a", 0.1148, 0.1471, 0.2858], ["O", "1a", 0.3088, 0.4659, 0.2163], ["O", "1a", 0.3187, 0.4138, 0.7788], ["O", "1a", 0.3815, 0.822, 0.5091], ["O", "1a", 0.3844, 0.833, 0.9956], ["O", "1a", 0.6211, 0.1199, 0.4961], ["O", "1a", 0.6229, 0.1298, 0.0088], ["O", "1a", 0.6873, 0.5438, 0.2772], ["O", "1a", 0.6984, 0.4889, 0.7163], ["O", "1a", 0.8934, 0.8081, 0.7832], ["O", "1a", 0.9102, 0.8202, 0.2273], ["O", "1a", 0.9484, 0.3756, 0.0044]], "relaxed_in": "r²SCAN+U (U = 3 eV on W)", "starting_structure": "a calculated one from the Alexandria database"}, "ground_state": {"method": "r²SCAN+U", "program": "our DFT code", "energy_above_hull_meV_per_atom": 81, "magnetic_order": "antiferromagnetic"}, "notes_on_the_results": {"notes": ["The remaining notes are on the crystal's structure and ground state.", "The crystal's structure is within 0.1 Å of space group P2_1.", "The crystal's relaxation began in space group C222_1 with 22 atoms in the primitive cell, and didn't keep that symmetry.", "The electrons with a U may settle in several states, and this is the lowest that a search found in this cell."]}, "run_times": {"this_property": ["Our DFT code, r²SCAN+U single point with density of states (44 atoms, 45 k-points, 360-point k-mesh for the density of states, spin-polarised): 15 min on 16 vCPUs (AMD EPYC)."]}}